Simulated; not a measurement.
{"formula": "U4Os7Ge6", "space_group": "Im-3m", "property": "orbital make-up of the electronic states", "method": {"name": "r²SCAN, with Löwdin's projections of the states", "program": "our DFT code", "known_error": "In our tests on 61 crystals, our DFT code and VASP agreed within 0.05 eV on a centre and 1 point on a share nine times in ten, but another choice of orbitals often changes a share by 10 to 60% of itself, and typically moves a centre by 0.1 eV, or by 0.3 for an early metal's d and 0.7 for a metal's p."}, "notes": ["Our DFT code projects the states on free atoms' orbitals, made orthogonal by Löwdin's method, and our own script averages over energy, so counts and shares are approximate.", "A shell's centre is the mean energy of the middle 80% of its filled states, over all its element's atoms, and its marks are the means around their 10% and 90% points. Its count includes its share of the bonds, so a formally empty shell has one too.", "Energies are from the Fermi level, and states are counted down to −12 eV, or −17 for U 6d, Ge 4s and Ge 4p. A shell may have gaps between its marks, so its centre is a mean and needn't be a level. Weight in a distant band can pull a mark far out, and the centre too.", "In reality the 5f states of U are much changed by spin–orbit coupling and by correlation, which are left out, so their figures are only a rough guide.", "Densities of states are of both spins, and are converged to about 5%, except beside narrow peaks and in dips. Those at the Fermi level are averaged over about 0.1 eV, so beside a steep edge they take in its tail.", "The rest of the states lies in shells that aren't named, such as most elements' outer s, or in no orbital, as between the atoms. Most metals' empty p shells aren't projected on, so their neighbours' counts and shares take in part of that weight.", "The d shell of U is wide enough to take in part of the neighbours' states, so its weight in the filled states and at the Fermi level can be too high.", "These states are calculated without spin–orbit coupling, which would split Os 5d.", "The remaining notes are on the crystal's structure and ground state.", "A partly filled 5f shell has several states in r²SCAN, and a calculation can end in one that is up to 0.1 eV per atom above the lowest, with another gap and another ranking of the magnetic orders. In our tests, r²SCAN's volumes for metals with moments on uranium ran from 4% too small to 7% too large.", "DFT can miss strong correlation in the 5f bands of uranium, so the real states at the Fermi level may be quite different.", "r²SCAN can give a metal moments that are too large, or that the real one lacks, and can choose the wrong order."], "caution": "The crystal's structure or ground state is in some doubt; see the notes after the results.", "structure": {"cell": {"a": 8.348}, "sites": [["U", "8c", 0.25, 0.25, 0.25], ["Os", "2a", 0, 0, 0], ["Os", "12d", 0.25, 0, 0.5], ["Ge", "12e", 0.3102, 0, 0]], "relaxed_in": "r²SCAN", "starting_structure": "a calculated one from the Materials Project"}, "values": {"filled_shells": {"U 6d": {"electrons_per_atom": 2.9, "centre_eV": -3.93, "lower_mark_eV": -8.7, "upper_mark_eV": -1.1}, "U 5f": {"electrons_per_atom": 3.0, "centre_eV": -1.02, "lower_mark_eV": -3.2, "upper_mark_eV": -0.1}, "Os 5d": {"electrons_per_atom": 6.9, "centre_eV": -2.98, "lower_mark_eV": -5.5, "upper_mark_eV": -1.3}, "Ge 4s": {"electrons_per_atom": 1.2, "centre_eV": -9.43, "lower_mark_eV": -10.9, "upper_mark_eV": -4.7}, "Ge 4p": {"electrons_per_atom": 2.6, "centre_eV": -3.78, "lower_mark_eV": -6.3, "upper_mark_eV": -1.2}}, "states_at_the_fermi_level_per_eV_per_atom": 1.08, "mean_states_per_eV_per_atom_in_ranges_from_the_fermi_level": {"−1.5 to 0 eV": 0.76, "−0.3 to 0 eV": 1.11, "0 to 0.3 eV": 0.96, "0 to 1.5 eV": 0.94}, "shares_at_the_fermi_level_percent": {"U 5f": 57, "Os 5d": 24, "U 6d": 9, "Ge 4p": 6, "the rest": 4}, "states_at_the_fermi_level_per_eV_per_atom_of_its_element": {"U 6d": 0.43, "U 5f": 2.63, "Os 5d": 0.62, "Ge 4s": 0.011, "Ge 4p": 0.18}}, "ground_state": {"method": "r²SCAN", "program": "our DFT code", "energy_above_hull_meV_per_atom": 0, "magnetic_order": "ferromagnetic"}, "notes_on_the_results": {"notes": ["Within 1.5 eV of the Fermi level the density of states, per eV and atom and averaged over about 0.1 eV, is highest (2.10) at +1.45 eV. Within 1.5 eV of the Fermi level it is lowest (0.30) at −0.70 eV.", "The remaining notes are on the crystal's structure and ground state.", "The ground state's moments on uranium are the spins alone, without the orbital moments that spin–orbit coupling brings. The real moments on uranium, and their order, may be quite different, and in many such metals they vanish."]}, "run_times": {"this_property": ["Our DFT code, r²SCAN single point with density of states (17 atoms, 6×6×6 k-mesh, 11×11×11 k-mesh for the density of states, spin-polarised): 55 s on 16 vCPUs (AMD EPYC)."]}}